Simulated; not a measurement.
{"formula": "CaGe3Se4", "space_group": "Pm", "property": "Bader charges", "method": {"name": "r²SCAN, with Bader's analysis of the density", "program": "our DFT code", "known_error": "In our tests on over 100 crystals, our DFT code's and VASP's mean charges of an element differed by 0.01 e in the median, and by about 0.3 e at most, in perchlorates, where our DFT code's match a calculation with all the electrons."}, "notes": ["Sites are numbered by element in the order of the structure's list, and are given only where an element's atoms differ by 0.05 e or more.", "A Bader charge is not an oxidation state: in a salt it's usually smaller, and in an alloy it also counts how the atoms share the space.", "Our own script averages the atoms' charges, and gives any maximum of the density on a bond between two like atoms of a non-metal or metalloid to those atoms."], "values": {"mean_charges_e": {"Ca": 1.49, "Ge": 0.7, "Se": -0.9}, "charges_of_unlike_sites_e": {"Ge1": 0.74, "Ge2": 0.69, "Ge3": 0.68, "Se1": -0.83, "Se2": -0.84, "Se3": -0.7, "Se4": -1.23}, "mean_basin_volumes_Å3": {"Ca": 13.9, "Ge": 20.2, "Se": 30.9}}, "structure": {"cell": {"a": 4.253, "b": 3.983, "c": 11.694, "beta": 91.4}, "sites": [["Ca", "1a", 0, 0, 0], ["Ge", "1a", 0.0261, 0, 0.5026], ["Ge", "1b", 0.48, 0.5, 0.2362], ["Ge", "1b", 0.5051, 0.5, 0.734], ["Se", "1a", 0.083, 0, 0.2521], ["Se", "1a", 0.91, 0, 0.7411], ["Se", "1b", 0.4238, 0.5, 0.5156], ["Se", "1b", 0.4975, 0.5, 0.0136]], "relaxed_in": "r²SCAN", "starting_structure": "a calculated one, made by putting other elements into a structure from the Materials Project or the Crystallography Open Database and relaxing it with the learned potential PET-OMat"}, "ground_state": {"method": "r²SCAN", "program": "our DFT code", "energy_above_hull_meV_per_atom": 72, "magnetic_order": "none"}, "notes_on_the_results": {"notes": ["The remaining notes are on the crystal's structure and ground state.", "At its size, the gap in r²SCAN is typically 20 to 40% too narrow, by our tests, and can be under half the real one."]}, "run_times": {"this_property": ["Our DFT code, r²SCAN single point with Bader charges (8 atoms, 196 k-points): 31 s on 4 vCPUs (AMD EPYC)."]}}